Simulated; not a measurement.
{"formula": "BiSeBr", "space_group": "Pnma", "property": "electric field gradients and quadrupole couplings", "method": {"name": "r²SCAN+rVV10", "program": "dft", "known_error": "In our tests on 74 crystals, 83 quadrupole couplings of various elements lay typically 10% from the measured ones, and within 25% four times in five, though small ones can be far off."}, "notes": ["The gradients are for atoms at rest. Vzz is the tensor's principal value of largest size. A coupling is the size of eQVzz/h, for the isotope's tabulated quadrupole moment Q (Stone, IAEA, INDC(NDS)-0833, 2021, and for Bi arXiv:2503.19488). The gradients are calculated with harder PAW data than usual, which can change the gradients at elements other than Bi by about a tenth.", "Spin–orbit coupling is left out, which can move the gradients at and beside Bi. In our tests it moved some heavy elements' by next to nothing, and Bi's in Bi₂Se₃ by over half.", "The remaining notes are on the crystal's structure and ground state.", "Without spin–orbit coupling, the gap in r²SCAN+rVV10 of a compound of Pb, Bi or Po can be far wider than the real one, as it is in PbTe and Bi₂Te₃.", "With spin–orbit coupling a gap in r²SCAN+rVV10 is usually too narrow, so it needn't be nearer the real one than the gap without."], "caution": "Some of these results are doubtful; see the notes after them.", "structure": {"cell": {"a": 8.295, "b": 4.114, "c": 10.473}, "sites": [["Bi", "4c", 0.1305, 0.25, 0.1336], ["Se", "4c", 0.3191, 0.25, 0.4513], ["Br", "4c", 0.0204, 0.25, 0.6863]], "relaxed_in": "r²SCAN+rVV10", "starting_structure": "a calculated one from the Materials Project"}, "values": {"sites": {"Bi": {"Vzz_1e21_V_per_m2": -32.7, "asymmetry": 0.21, "Vzz_axis": "at 20° to its shortest bond (to Se)", "isotope": "209Bi", "quadrupole_coupling_size_MHz": 333, "highest_NQR_line_MHz": 55.4}, "Se": {"Vzz_1e21_V_per_m2": 8.64, "asymmetry": 0.84}, "Br": {"Vzz_1e21_V_per_m2": -17.5, "asymmetry": 0.42, "isotope": "79Br", "quadrupole_coupling_size_MHz": 130, "highest_NQR_line_MHz": 67.1}}}, "ground_state": {"method": "r²SCAN+rVV10", "program": "dft", "energy_above_hull_meV_per_atom": 0, "magnetic_order": "none"}, "notes_on_the_results": {"notes": ["By Löwdin's projections, Bi's p orbital along the axis of Vzz holds 0.82 electrons, and the two across it 0.72 each on average. These counts move charge from anions to cations, so they compare only between sites with like neighbours, and to about 0.03 electron. In our tests an imbalance of under 0.2 electron followed the gradient poorly.", "Where the asymmetry is near 1, Vzz's sign and axis say little."]}, "run_times": {"this_property": ["r²SCAN+rVV10 single point with electric field gradients (12 atoms, 120 k-points, 800 eV cutoff): 78 s on 4 vCPUs (AMD EPYC).", "r²SCAN+rVV10 single point (12 atoms, 120 k-points): 32 s on 4 vCPUs (AMD EPYC).", "Together these used 7.3 vCPU-minutes."]}}